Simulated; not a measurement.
{"formula": "Cu3Ag", "space_group": "I4/mmm", "property": "plasma frequency and Fermi velocity", "method": {"name": "r²SCAN", "program": "The DFT code and BoltzTraP2 26.3.1", "known_error": "In our tests on 28 metals, its plasma frequencies missed the measured ones by 13% in the median and were mostly too high, most of all in the magnets Fe and FeSn, at 1.7 and 2.6 times the measured."}, "notes": ["BoltzTraP2 interpolated the bands from 330 irreducible k-points. The sums over the Fermi surface are at 300 K, without spin–orbit coupling. The plasma frequency is Drude's, unscreened. All electrons are taken to have one mean free path λ, which isn't calculated. Correlations that make electrons heavier are left out."], "caution": "The crystal's structure or ground state is in some doubt; see the notes after the results.", "structure": {"cell": {"a": 3.722, "c": 7.471}, "sites": [["Cu", "2a", 0, 0, 0], ["Cu", "4d", 0, 0.5, 0.25], ["Ag", "2b", 0, 0, 0.5]], "relaxed_in": "r²SCAN", "starting_structure": "a calculated one from the Open Quantum Materials Database"}, "values": {"plasma_frequency_eV": 8.81, "rms_fermi_velocity_1e5_m_per_s": 11.7, "resistivity_times_mean_free_path_1e-16_ohm_m2": 7.57, "lowest_plasma_frequency_eV": 8.62, "highest_plasma_frequency_eV": 9.19, "resistivity_times_mean_free_path_along_best_axis_1e-16_ohm_m2": 7.01, "resistivity_times_mean_free_path_along_worst_axis_1e-16_ohm_m2": 7.88}, "ground_state": {"method": "r²SCAN", "program": "dft", "energy_above_hull_meV_per_atom": 102, "magnetic_order": "none"}, "notes_on_the_results": {"notes": ["The plasma frequency is 8.62 eV in the ab plane and 9.19 along c, with a root mean square of 8.81. On their own k-mesh, these sums have 0.28 states per eV and atom at the Fermi level.", "The resistivity times λ is 7.88 × 10⁻¹⁶ Ω m² in the ab plane and 7.01 along c, with a harmonic mean of 7.57.", "The remaining notes are on the crystal's structure and ground state.", "Another structure of this formula, one from OQMD in space group P4/nmm, lies 44 meV per atom below the crystal."]}, "run_times": {"this_property": ["r²SCAN single point with band energies, 3 runs (4 atoms, 864 k-points): from 15 s (bands at 153 k-points) to 17 s (bands at 320 k-points) on 4 vCPUs (Intel Xeon), summing to 49 s.", "BoltzTraP2, band interpolation and Boltzmann transport, 2 runs (4 atoms, 3 bands): 10 s (153 irreducible k-points) and 13 s (330 irreducible k-points) on 4 vCPUs (AMD EPYC).", "Together these used 4.8 vCPU-minutes."]}}